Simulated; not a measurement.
{"formula": "ErFeC2", "space_group": "Amm2", "property": "magnetic moments under pressure", "method": {"name": "r²SCAN, from cells of slightly less and more volume with the shape and atoms relaxed, at 0 K", "program": "our DFT code", "known_error": "In our tests of r²SCAN on three strongly magnetic metals, the net moment's fall with pressure was within 12% of the measured one in two of them, but three times too small in YFe₂, and in 29 crystals whose d ln m/d ln V was 1 or more, another meta-GGA found no magnetic order in half, and typically differed by a factor of two in the rest; none of those tests used our PAW files with 4f in the core."}, "notes": ["The remaining notes are on the crystal's structure and ground state.", "Er is calculated as trivalent, with its 4f electrons held in the core, so their moment and levels are left out. Its PAW file is pslibrary's, regenerated with an added f projector that was set by agreement with VASP.", "r²SCAN puts the magnetic metals Cr, Fe and Co too low in energy beside many of their compounds, so one that has been made can seem unstable, most of all where that element is among its competing phases.", "r²SCAN can give a metal moments that are too large, or that the real one lacks, and can choose the wrong order."], "caution": "The crystal's structure or ground state is in some doubt; see the notes after the results.", "values": {"log_moment_slope_with_log_volume": 1.37, "hydrostatic_bulk_modulus_GPa": 153}, "structure": {"cell": {"a": 3.594, "b": 4.503, "c": 5.906}, "sites": [["Er", "2a", 0, 0, 0], ["Fe", "2b", 0.5, 0, 0.4082], ["C", "4e", 0.5, 0.1576, 0.7143]], "relaxed_in": "r²SCAN", "starting_structure": "a calculated one from the Materials Project"}, "ground_state": {"method": "r²SCAN", "program": "our DFT code", "energy_above_hull_meV_per_atom": 29, "magnetic_order_without_4f_moments": "antiferromagnetic"}, "notes_on_the_results": {"notes": ["With 2% less and more volume (steps of 0.02 in ln V), and the shape and atoms relaxed, in the same magnetic order, the pressure changes by +3.19 and −2.95 GPa, which is a bulk modulus of 153 GPa. Each 1% of volume changes a by 0.59%, b by 0.21% and c by 0.20%.", "The integral of the spin density's size, which is 0.53 μB per atom, changes by −2.82% when squeezed and by +2.67% when stretched, so d ln m/d ln V is 1.37.", "The remaining notes are on the crystal's structure and ground state.", "Against the structure on which the magnetic orders were first compared, the lowest one's relaxation strains the crystal by up to 1.6%."]}, "run_times": {"this_property": ["Our DFT code, r²SCAN relaxation in a fixed cell, 6 runs (8 atoms, 1,008 k-points, spin-polarised): from 26 s (1 step) to 43 s (3 steps) on 16 vCPUs (AMD EPYC), summing to 3.3 min."]}}